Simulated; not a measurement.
{"formula": "BaMgSe2", "space_group": "Pnma", "property": "relaxed structure and formation energy", "method": {"name": "r²SCAN+rVV10", "program": "dft"}, "notes": ["A learned potential took the relaxation's first steps, and DFT finished it. No distortion of lower symmetry was looked for, except any that an order of spins or orbitals brings, so the crystal may be unstable against one.", "The hull is built from a list of measured and predicted phases of these elements, in the same method. Most of those were relaxed by a learned potential and then loosely by DFT, which in a few left the potential's cell as it was.", "A label such as Se1 counts that element's sites, in the structure's order.", "The formation energy is relative to bcc Ba, hcp Mg and trigonal Se.", "Our list of phases has no other structure of this formula, so none was compared.", "The gap in r²SCAN+rVV10 is typically 20 to 30% too narrow, by our tests."], "values": {"formation_energy_eV_per_atom": -1.916, "energy_above_hull_meV_per_atom": 24, "cohesive_energy_eV_per_atom": 4.28, "band_gap_eV": 2.06, "gap_is_direct": true, "least_direct_gap_eV": 2.06, "density_g_per_cm3": 4.73, "volume_Å3_per_atom": 28.07, "magnetic_order": "none", "dimensions_of_bonding": 3, "is_polar": false, "nearest_neighbours_Å": {"Mg–Se": 2.59, "Ba–Se": 3.23}, "neighbours": {"Ba": "7 Se at 3.23 to 3.42 Å", "Mg": "5 Se at 2.59 to 2.92 Å [MgSe₅ trigonal bipyramid]", "Se1": "2 Mg at 2.59 and 2.80 Å (173° apart) and 4 Ba (2 at 3.23 and 2 at 3.26 Å)", "Se2": "3 Mg (2 at 2.63 and 1 at 2.92 Å) and 3 Ba (2 at 3.39 and 1 at 3.42 Å)"}, "shortest_distances_of_other_pairs_Å": {"Mg–Mg": 3.99}, "lowest_mixture_of_other_formulas": [{"formula": "Ba2MgSe3", "space_group": "Pnma", "share_of_atoms": 0.75, "formation_energy_eV_per_atom": -2.096, "structure_is_by_analogy": true}, {"formula": "MgSe", "space_group": "Fm-3m", "share_of_atoms": 0.25, "formation_energy_eV_per_atom": -1.473, "structure_is_from": "the Materials Project"}], "energy_above_that_mixture_meV_per_atom": 24}, "structure": {"cell": {"a": 7.407, "b": 4.364, "c": 13.894}, "sites": [["Ba", "4c", 0.1197, 0.25, 0.1394], ["Mg", "4c", 0.4067, 0.25, 0.8904], ["Se", "4c", 0.1307, 0.25, 0.7527], ["Se", "4c", 0.2111, 0.25, 0.4756]], "relaxed_in": "r²SCAN+rVV10", "before_relaxation": {"source": "a calculated one from the Alexandria database", "space_group": "Pnma", "cell": {"a": 7.503, "b": 4.416, "c": 14.08}, "sites": [["Ba", "4c", 0.1188, 0.25, 0.1407], ["Mg", "4c", 0.4094, 0.25, 0.8919], ["Se", "4c", 0.1304, 0.25, 0.7519], ["Se", "4c", 0.2108, 0.25, 0.4755]]}}, "notes_on_the_results": {"notes": ["Through its 7 Se, Ba shares faces with 2 Ba, edges with 4 Ba and 7 Mg, and corners with 4 Ba and 3 Mg. Through its 5 Se, Mg shares edges with 7 Ba and 2 Mg, and corners with 3 Ba and 4 Mg (Mg–Se–Mg 112 to 173°).", "The relaxed crystal is itself among the listed phases, one from Alexandria.", "No moments survive from a start with parallel spins.", "The band gap is direct, at Γ."], "on_the_method": {"known_error": "On compounds with a large volume per atom in our tests, it missed measured formation enthalpies by 0.06 eV per atom and volumes by 1.7% on average. Its competing phases and elements may have used any of our builds. Put on one zero, their energies agreed within 0.13 meV per atom in nine of ten, but about one magnetic run in fifty ended in another state."}}, "run_times": {"relaxation_and_ground_state": ["The learned potential PET-MAD, first guess at the structure, which DFT may not use (16 atoms): 11 s on 4 vCPUs (AMD EPYC).", "r²SCAN+rVV10 single point (16 atoms, 24 k-points, spin-polarised): 27 s on 4 vCPUs (AMD EPYC).", "r²SCAN+rVV10 single point (16 atoms, 135 k-points): 9 s on 16 vCPUs (AMD EPYC).", "r²SCAN+rVV10 relaxation (16 atoms, 24 k-points, 5 steps): 13 s on 16 vCPUs (AMD EPYC).", "r²SCAN+rVV10 single point with band energies (16 atoms, 24 k-points, bands at 44 k-points): 12 s on 16 vCPUs (AMD EPYC).", "r²SCAN+rVV10 single point with band energies (16 atoms, 24 k-points, bands at 4 k-points): 16 s on 4 vCPUs (AMD EPYC).", "Together these used 13 vCPU-minutes."]}}